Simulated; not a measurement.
{"film": "amorphous In–Ga–Zn oxide (In:Ga:Zn = 1:1:4)", "defect": "one added O", "series": "Added O atoms in amorphous In–Ga–Zn oxide (In:Ga:Zn = 1:1:4), from site to site", "method": "Plane-wave PAW DFT in our DFT code, at the one k-point (¼, ¼, ¼) and at the film's own fixed lattice. r²SCAN found the structures, with the middle of a smooth cutoff at 330 eV in the searches and then at 540 eV. HSE06, DD-PBE0 and HISS are single points at those structures, at 510 eV. DD-PBE0 has 1/ε∞ = 0.272 of exact exchange, by the film's calculated ε∞, and HISS is a double range-separated hybrid. An even number of electrons was relaxed without spin, and then tested for a lower magnetic state in r²SCAN, but in the hybrids only at a peroxide's saddles with a narrow gap. \"HSE06, relaxed\" is no single point, but has each structure converged again in HSE06. At each charge DFT relaxed starting structures about the site. Where a first round of those gave a form of the wanted sort, with an even number of electrons, a learned potential proposed more. The lowest form of that sort was taken, which needn't be the lowest in the cell. Where hops were searched, it then settled, step by step, into any lower minimum that it reaches with its charge kept, either over less than 0.2 eV or, if that minimum is no hop away, by a way no higher than its lowest hop. The film wasn't annealed about it. At −2 the added O is an oxide ion like the rest, and is taken to be the one that is left over when all O are matched to the perfect film's sites by the least movement. At 0 two O are bonded, as a peroxide. The first starts lay within about 3.5 Å of the chosen O, and were followed wherever they relaxed to. The charge −1, which has one hole within 4.2 Å of the added O, was searched from their forms. A single hole counts as trapped if two atoms have at least 0.45 of its spin in r²SCAN, by Hirshfeld's moments. r²SCAN tends to spread a hole, and to distort the film too little about it. It may find none where a hybrid would, and the hybrids' single points may bind one too weakly. That, or a missed form, would make the correlation energy U too low. So a hole was also relaxed in HSE06 directly, with the metals pushed back from one O near the defect, and the spin set there. It began from r²SCAN's lowest minimum, or from the form with no hole, and r²SCAN's starts may include its result. In \"HSE06, relaxed\", levels and comparisons between sites take the lower of the two forms, unless that hole went over 4.2 Å away. Where it's over 0.1 eV the lower, those comparisons leave out the other methods' values that involve this charge, as a film's means always do. They leave out those values in every method where HSE06's hole didn't stay at the defect, and r²SCAN's lies over 0.2 eV above one that spread or went elsewhere. A formation energy has the Fermi level at the same method's conduction edge, counts O from ½O₂ at rest, and has Kumagai and Oba's correction for a charge's images. A level (q/q′) is the Fermi level at which those charges' lowest forms tie. Unless they say otherwise, levels are counted from the same method's conduction edge in the perfect cell, with its atoms at rest, so a positive one is in the band. The valence edge is that cell's highest filled level, and a level under it means that the holes would rather be in the band. Two charges' forms may lie at different places, and what is calculated from both then includes the energy of that move. The edges are from a 2×2×2 mesh through Γ. Electrons that spread over more than a quarter of the atoms are the band's, and give no value. Atoms' charges and spins, lengths and harmonic wavenumbers are r²SCAN's, the last with all but the defect's own atoms held. A free energy adds the ideal gases, those atoms' modes and an O₂'s spin states, less the chosen O's three modes for each O of the film that those atoms include or replace, and no other change in the film's vibrations or edges. To see whether the glass itself had relaxed, each of r²SCAN's forms was undone and relaxed, which can miss a gain. A form one hop away wasn't, and may include one. It's the end of a hop that was recorded, and others may end lower. In, Ga and Zn count as bonded to O, F or N within 2.65, 2.35 and 2.5 Å, and to Cl within 0.35 more. Two anions are bonded within 2.1 Å, or 2.3 with Cl. A metal's count of O leaves out an added O₂. Its bond to O is broken or made if it passes that length by 0.15 Å on both sides. Coordinates are in Å from the middle of the defect's anions, or from the O that has most of a lone hole, as are a form's distances to the chosen site and to other forms. The film's change leaves out any atom that is added or taken out, with its bonds.", "film's_making": "The film is modelled by 6 cubic, periodic and stoichiometric cells of 156 atoms, with no surface and no hydrogen of their own. A learned potential cooled each from a melt, at 10 K/ps from 1,900 to 700 K, at no pressure. 2 more of this film's cells were dropped for beginning to crystallise. r²SCAN relaxed the cells to zero pressure, though a cube keeps a shear stress of about 1 GPa, and aged them: it put a vacancy (neutral, and +2) or a proton at each O, or a hydride beside each metal atom, relaxed, undid that and relaxed again, and kept any form that was over 0.04 eV lower with no O–O or metal–metal bond. A wider search can still find lower ones. A sputtered or ALD film isn't made so, and its structure may differ.", "known_errors": "At 30 sites of ten such defects in three compositions, r²SCAN's search was repeated with up to twice the starts and other random shakes. Of their 55 forms, 51 kept their energy within 0.05 eV. The other four differed by 0.3 to 0.5 eV (20 to 35% of r²SCAN's mean gap), two each way, so a search can miss a lower form. In cells four times as large, relaxed again in r²SCAN at the lower cutoff and with no new search, 55 formation energies moved by 0.13 eV, and 39 levels by 0.12 (root mean squares; both about 9% of that gap). Those of charged added O, of two holes and of two trapped electrons moved by up to 0.5. At the same structures, 16 r²SCAN levels differed in VASP by 0.04 eV, and 47 formation energies by 0.08 (root mean squares; 3 and 6% of that gap). From each method's conduction edge, 27 two-electron levels of added O, and of N, F or Cl in an O's place, lay on average 0.60 eV higher in r²SCAN than in the RPA with G₀W₀'s edge, and 0.42 higher in HSE06 (20 and 14% of G₀W₀'s gap). DD-PBE0's and HISS's differed from the RPA's by 2 and 4% of it (root mean squares).", "lab_check": "No energy or level of this defect in an amorphous film was compared with a measurement, so those and their trends with composition are unchecked. We found no sound measured energy of a peroxide of In, Ga or Zn. In crystals, the enthalpies of making Li₂O₂, SrO₂ and BaO₂ from their metals' oxides and O₂ were compared with measured ones, at 298 K and with r²SCAN's harmonic modes. HSE06's were too high by 0.29 eV for each added O (a root mean square; 49% of their size), which misses our bar of 0.2 eV, DD-PBE0's by 49%, HISS's by 41% and r²SCAN's by 27%. HSE06's changes between metals were off by 17% of the measured changes, within our bar of 50%. HSE06's gap of amorphous InGaZnO₄ is 21% under measured ones, and DD-PBE0's and HISS's are 8 to 9% over.", "cell": {"atoms": "In12 Ga12 Zn48 O84", "side_Å": 12.46, "film's_density_g/cm³": 5.7}, "site": "cell 3, site 128, an O that was chosen at random, apart from its cell's others", "cell's_gap_eV": {"r²SCAN": 1.22, "HSE06": 2.38, "DD-PBE0": 3.29, "HISS": 3.27, "HSE06, relaxed": 2.44}, "calculated_static_permittivity_in_the_correction": 12.2, "charges": [{"charge": "0", "starting_structures": "60", "it_is": "a peroxide ion", "bonds": ["O–O at 1.489 Å"], "its_anions": [{"atom": "O", "its_metals_(and_how_many_O_each_has)": "Zn at 2.09 Å (4 O), Zn at 2.48 Å (5 O), In at 2.58 Å (6 O)", "Bader_charge_e": -0.66}, {"atom": "O", "its_metals_(and_how_many_O_each_has)": "Zn at 2.07 Å (4 O), In at 2.20 Å (6 O), In at 2.23 Å (6 O)", "Bader_charge_e": -0.75}], "from_the_chosen_site_Å": 2.8, "film's_change": {"furthest_move": "O by 1.15 Å", "move_over_0.5_Å": "1 O and 1 Zn", "bonds_broken": "2 Zn–O", "bonds_made": "1 Zn–O"}, "atoms_within_3.5_Å_xyz": "O -0.13 0.62 -0.39; O 0.13 -0.62 0.39; Zn 0.68 -0.04 -2.20; In -0.79 -2.27 -0.74; Zn 2.03 -1.44 0.37; In -1.05 -0.54 2.28; O 2.40 -0.51 -1.37; Ga -2.75 0.59 -0.27; Zn -0.55 2.53 1.13; O 0.62 1.44 2.36; O -2.11 1.20 1.46; O -0.75 -1.17 -2.61; O -2.76 -1.30 -0.36; In 1.26 2.57 -1.37; O 2.59 1.95 0.18; O -0.74 -2.79 1.49; O -0.57 3.26 -0.76; O -2.56 1.19 -1.99; Ga 2.45 1.18 2.15", "its_own_atoms'_wavenumbers_cm⁻¹": [814, 473, 412, 359, 275, 244], "formation_energy_eV": {"r²SCAN": 0.92, "HSE06": 1.21, "DD-PBE0": 1.21, "HISS": 1.19, "HSE06, relaxed": 1.2}, "to_add_for_a_free_energy_eV": {"against": "0.2 bar of O₂"}}, {"charge": "−1", "starting_structures": "8", "its_anions": [{"atom": "O", "its_metals_(and_how_many_O_each_has)": "Zn at 1.96 Å (5 O), Zn at 2.08 Å (5 O), In at 2.15 Å (6 O)", "Bader_charge_e": -0.98, "spin": 0.53}], "atoms_with_at_least_0.1_of_the_hole's_spin": [{"atom": "O", "its_metals_(and_how_many_O_each_has)": "Zn at 1.96 Å (5 O), Zn at 2.08 Å (5 O), In at 2.15 Å (6 O)", "Bader_charge_e": -0.98, "spin": 0.53, "is_the_defect's_own_atom": true}, {"atom": "O", "its_metals_(and_how_many_O_each_has)": "Zn at 2.03 Å (4 O), Zn at 2.11 Å (5 O), In at 2.14 Å (6 O), In at 2.25 Å (5 O)", "Bader_charge_e": -1.23, "spin": 0.14, "from_the_first_Å": 2.52, "is_the_defect's_own_atom": false}, {"atom": "O", "its_metals_(and_how_many_O_each_has)": "Ga at 1.90 Å (4 O), Zn at 2.02 Å (4 O), Zn at 2.05 Å (5 O), In at 2.31 Å (6 O)", "Bader_charge_e": -1.24, "spin": 0.1, "from_the_first_Å": 2.56, "is_the_defect's_own_atom": false}], "from_the_chosen_site_Å": 6.97, "film's_change": {"furthest_move": "O by 0.31 Å"}, "atoms_within_3.5_Å_xyz": "O 0.00 0.00 0.00; Zn 0.70 -0.37 1.79; Zn -1.37 1.49 0.48; In 0.86 -1.60 -1.14; O 0.64 -2.27 0.89; O -0.49 2.19 -1.23; O -0.67 1.11 2.29; Ga -0.88 0.84 -2.50; O 0.27 -0.57 -2.80; O 2.91 -0.37 -0.81; O -2.48 0.07 -2.22; Zn 1.46 2.67 -1.41; O -3.25 0.74 0.57; O -1.12 -2.92 -1.34; Ga 3.34 0.68 0.63; O 2.69 -0.07 2.20; O 2.60 2.33 0.23", "formation_energy_eV": {"r²SCAN": 0.09, "HSE06": 0.37, "DD-PBE0": -0.02, "HISS": -0.1, "HSE06, relaxed": 0.3}, "of_which_the_images'_correction_in_r²SCAN_eV": 0.13, "the_hole_as_it_relaxed_in_HSE06_directly,_with_that_method's_lengths_and_spins": {"its_anions": [{"atom": "O", "its_metals_(and_how_many_O_each_has)": "Zn at 2.02 Å (5 O), Zn at 2.14 Å (5 O), In at 2.16 Å (6 O)", "spin": 0.74}], "atoms_with_at_least_0.1_of_the_hole's_spin": [{"atom": "O", "its_metals_(and_how_many_O_each_has)": "Zn at 2.02 Å (5 O), Zn at 2.14 Å (5 O), In at 2.16 Å (6 O)", "spin": 0.74, "is_the_defect's_own_atom": true}, {"atom": "O", "its_metals_(and_how_many_O_each_has)": "Zn at 2.03 Å (4 O), In at 2.12 Å (6 O), Zn at 2.14 Å (5 O), In at 2.22 Å (5 O)", "spin": 0.11, "from_the_first_Å": 2.47, "is_the_defect's_own_atom": false}], "from_the_chosen_site_Å": 7.0, "from_the_other_charges'_forms_Å": {"0": 8.0, "−2": 0.8}, "film's_change": {"furthest_move": "O by 0.30 Å"}, "formation_energy_eV": {"HSE06, relaxed": 0.3}}}, {"charge": "−2", "starting_structures": "48", "it_is": "an oxide ion", "its_anions": [{"atom": "O", "its_metals_(and_how_many_O_each_has)": "Zn at 2.02 Å (5 O), Zn at 2.10 Å (4 O), In at 2.16 Å (6 O), Zn at 2.25 Å (5 O)", "Bader_charge_e": -1.31}], "from_the_chosen_site_Å": 7.02, "film's_change": {"furthest_move": "Zn by 1.02 Å", "move_over_0.5_Å": "1 Zn and 1 O", "bonds_broken": "1 Zn–O"}, "atoms_within_3.5_Å_xyz": "O 0.00 0.00 0.00; Zn -0.69 1.83 0.50; Zn -1.46 -0.94 -1.19; In 1.57 -1.12 -0.96; Zn 1.32 0.00 1.82; O 1.56 -1.83 1.07; Ga -0.17 1.34 -2.41; O 0.11 1.55 2.28; O -0.24 -2.54 -1.13; O 1.02 -0.05 -2.65; O 0.21 2.69 -1.13; O -1.82 0.60 -2.24; In -0.58 -2.73 1.00; O -2.64 1.25 0.63; O -1.64 -1.42 2.30; Zn -0.97 0.17 3.24; Zn -3.15 -0.50 1.17", "its_own_atoms'_wavenumbers_cm⁻¹": [531, 339, 274], "highest_filled_Kohn–Sham_level,_where_it's_over_the_valence_edge_and_lies_at_the_defect,_from_the_conduction_edge_eV": {"r²SCAN": -0.66, "HSE06": -1.77, "DD-PBE0": -2.67, "HISS": -2.65, "HSE06, relaxed": -1.82}, "formation_energy_eV": {"r²SCAN": -0.55, "HSE06": -0.73, "DD-PBE0": -1.53, "HISS": -1.64, "HSE06, relaxed": -0.8}, "of_which_the_images'_correction_in_r²SCAN_eV": 0.5, "to_add_for_a_free_energy_eV": {"against": "0.2 bar of O₂", "100 °C": 0.37}}], "between_the_charges'_forms_in_r²SCAN_Å": {"0 and −1": 8.0, "0 and −2": 7.7, "−1 and −2": 0.9}, "levels_from_the_conduction_edge_eV": {"(0/−2)": {"r²SCAN": -0.74, "HSE06": -0.97, "DD-PBE0": -1.37, "HISS": -1.42, "HSE06, relaxed": -1.0}, "(0/−1)": {"r²SCAN": -0.83, "HSE06": -0.84, "DD-PBE0": -1.23, "HISS": -1.29, "HSE06, relaxed": -0.9}, "(−1/−2)": {"r²SCAN": -0.64, "HSE06": -1.11, "DD-PBE0": -1.51, "HISS": -1.55, "HSE06, relaxed": -1.09}}, "those_levels_over_the_valence_edge_eV": {"(0/−2)": {"r²SCAN": 0.48, "HSE06": 1.41, "DD-PBE0": 1.92, "HISS": 1.86, "HSE06, relaxed": 1.44}, "(0/−1)": {"r²SCAN": 0.38, "HSE06": 1.54, "DD-PBE0": 2.05, "HISS": 1.98, "HSE06, relaxed": 1.53}, "(−1/−2)": {"r²SCAN": 0.58, "HSE06": 1.27, "DD-PBE0": 1.78, "HISS": 1.73, "HSE06, relaxed": 1.34}}, "correlation_energy_U,_the_second_electron's_level_less_the_first's_eV": {"r²SCAN": 0.2, "HSE06": -0.27, "DD-PBE0": -0.28, "HISS": -0.26, "HSE06, relaxed": -0.19}, "stablest_of_these_charges_at_the_conduction_edge,_before_any_hop": {"r²SCAN": "−2", "HSE06": "−2", "DD-PBE0": "−2", "HISS": "−2", "HSE06, relaxed": "−2"}, "those_methods_agree_on_it": true, "note_on_the_runs": "A run of rough relaxations has up to four, with the time of all and the steps of the longest.", "run_times": ["rough r²SCAN relaxations of a search, in our DFT code, 41 runs (156 to 157 atoms): 72 to 1,436 s each on 4 vCPUs (AMD EPYC, Intel Xeon).", "relaxations with a learned potential, and not DFT, 2 runs (157 atoms): 5 to 7 s each on one shared H100.", "r²SCAN relaxation and single point, in our DFT code, 3 runs (157 atoms): 164 to 348 s each on 8 vCPUs (AMD EPYC).", "single points in HSE06, DD-PBE0, HISS, with the search for lower states, in our DFT code, 3 runs (157 atoms): 48 to 109 s each on one H100.", "HSE06 relaxation and single point, in our DFT code, 4 runs (157 atoms): 22 to 57 s each on one H100.", "r²SCAN force constants by finite differences, in our DFT code, 3 runs (156 to 157 atoms): 179 to 354 s each on 8 vCPUs (AMD EPYC).", "the molecule O₂ in each method, in our DFT code (2 atoms): 50 s on one H200.", "rough r²SCAN relaxations of a search, in our DFT code (156 atoms): 44 s on 8 vCPUs (AMD EPYC).", "r²SCAN relaxation and single point, in our DFT code (156 atoms): 13 s on one H200.", "single points in HSE06, DD-PBE0, HISS, with the search for lower states, in our DFT code (156 atoms): 42 s on one H200.", "HSE06 relaxation and single point, in our DFT code (156 atoms): 19 s on one H200.", "single points in r²SCAN, HSE06, DD-PBE0, HISS, with the search for lower states, in our DFT code (156 atoms): 111 s on one H200.", "single points in HSE06, with the search for lower states, in our DFT code (156 atoms): 31 s on one H200."]}